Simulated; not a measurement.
{"formula": "Al2WO6", "space_group": "P4_2/mnm", "property": "surface energy and band edges", "of": {"face": "(1 0 1)", "termination": "O, with Al at 0.11 Å, O at 0.24 Å, O at 1.32 Å and W at 1.45 Å beneath it as cut"}, "method": {"name": "r²SCAN on a slab, with HSE06 for the band edges that are marked so", "program": "dft", "known_error": "In our tests on ten faces, ionisation energies were on average 0.4 eV off in HSE06 and 0.8 in r²SCAN, and up to 1.1 and 1.7 too low (MgO), and seven faces' affinities 0.3 and 0.4 eV off on average, and up to 0.9 and 1.2; the surface energy is untested."}, "notes": ["The cut breaks 18.4 Al–O (1.88 to 1.91 Å) bonds per nm², for the two new faces together.", "The slab is bare and stoichiometric. A learned potential (PET-OMat) chose its cut and starting positions, from which r²SCAN relaxed it, with its middle held. A reconstruction may have been missed.", "The values leave out spin–orbit coupling.", "The remaining notes are on the crystal's structure and ground state.", "The gap in r²SCAN is typically 20 to 30% too narrow, by our tests."], "structure": {"cell": {"a": 4.486, "c": 8.604}, "sites": [["Al", "4e", 0, 0, 0.3359], ["W", "2a", 0, 0, 0], ["O", "4f", 0.3048, 0.3048, 0], ["O", "8j", 0.3017, 0.3017, 0.3338]], "relaxed_in": "r²SCAN", "starting_structure": "a calculated one from the Alexandria database", "slab": {"atoms": 90, "thickness_A": 19.9, "surface_cell": {"a": 4.49, "b": 9.7, "gamma": 90.0}}}, "values": {"surface_energy_J_per_m2": 1.19, "ionisation_energy_eV": 6.97, "electron_affinity_eV": 4.96, "ionisation_energy_hse06_eV": 7.72, "electron_affinity_hse06_eV": 4.67, "gap_at_face_eV": 2.01, "tensile_surface_stress_averaged_over_directions_N_per_m": -2.3, "outer_atoms_move_out_from_slab_middle_A": {"O": 0.03}}, "ground_state": {"method": "r²SCAN", "program": "dft", "energy_above_hull_meV_per_atom": 13, "magnetic_order": "none"}, "run_times": {"this_property": ["The learned potential PET-OMat, first guess at the structure, which DFT may not use (18 atoms): 14 s on 4 vCPUs (AMD EPYC).", "The learned potential PET-OMat, screening and relaxations of candidate slabs, 3 runs (at most 128 atoms): from 79 s (1 face) to 10 min (13 faces) on 16 vCPUs (AMD EPYC), summing to 14 min.", "r²SCAN relaxation in a fixed cell, 6 runs (cell with vacuum): from 10 s (36 atoms, 16 k-points, 5 steps) to 44 s (90 atoms, 8 k-points, 7 steps) on 16 vCPUs (AMD EPYC), summing to 3.2 min.", "r²SCAN single point, 4 runs (cell with vacuum): from 16 s (54 atoms, 15 k-points) to 34 s (108 atoms, 12 k-points) on 16 vCPUs (AMD EPYC), summing to 1.7 min.", "r²SCAN single point, 8 runs: from 7 s (18 atoms, 75 k-points) to 46 s (54 atoms, 25 k-points, cell with vacuum) on 4 vCPUs (AMD EPYC), summing to 2.9 min.", "r²SCAN single point with band energies, 3 runs (cell with vacuum): from 23 s (54 atoms, 25 k-points, bands at 23 k-points) to 70 s (108 atoms, 12 k-points, bands at 16 k-points) on 16 vCPUs (AMD EPYC), summing to 2.5 min.", "r²SCAN single point with band energies (18 atoms, 75 k-points, bands at 1 k-point): 8 s on 4 vCPUs (AMD EPYC).", "HSE06 single point (18 atoms, 75 k-points): 14 s on 16 vCPUs (AMD EPYC).", "HSE06 single point, 3 runs (cell with vacuum): from 65 s (36 atoms, 9 k-points) to 11 min (72 atoms, 4 k-points) on 16 vCPUs (AMD EPYC), summing to 17 min.", "Together these used 11 vCPU-hours.", "These runs were for 3 cuts of its faces together."]}}